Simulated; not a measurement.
{"formula": "La5Sc", "space_group": "R32", "property": "plasma frequency and Fermi velocity", "method": {"name": "r²SCAN", "program": "The DFT code and BoltzTraP2 26.3.1", "known_error": "In our tests on 28 metals, its plasma frequencies missed the measured ones by 13% in the median and were mostly too high, most of all in the magnets Fe and FeSn, at 1.7 and 2.6 times the measured."}, "notes": ["BoltzTraP2 interpolated the bands from 1008 irreducible k-points. The sums over the Fermi surface are at 300 K, without spin–orbit coupling. The plasma frequency is Drude's, unscreened. All electrons are taken to have one mean free path λ, which isn't calculated. Correlations that make electrons heavier are left out.", "These are the figures of the magnetic order that is given, and can change much with that order.", "The remaining notes are on the crystal's structure and ground state.", "r²SCAN can give a metal moments that are too large, or that the real one lacks, and can choose the wrong order."], "values": {"plasma_frequency_eV": 1.64, "rms_fermi_velocity_1e5_m_per_s": 1.84, "resistivity_times_mean_free_path_1e-16_ohm_m2": 35.6, "lowest_plasma_frequency_eV": 1.46, "highest_plasma_frequency_eV": 1.72, "resistivity_times_mean_free_path_along_best_axis_1e-16_ohm_m2": 32.7, "resistivity_times_mean_free_path_along_worst_axis_1e-16_ohm_m2": 43.3}, "structure": {"cell": {"a": 6.456, "c": 17.676}, "sites": [["La", "6c", 0, 0, 0.1495], ["La", "9d", 0.3832, 0, 0], ["Sc", "3b", 0, 0, 0.5]], "relaxed_in": "r²SCAN", "starting_structure": "a calculated one from the Alexandria database"}, "ground_state": {"method": "r²SCAN", "program": "dft", "energy_above_hull_meV_per_atom": 28, "magnetic_order": "antiferromagnetic"}, "notes_on_the_results": {"notes": ["The plasma frequency is 1.72 eV in the ab plane and 1.46 along c, with a root mean square of 1.64. On their own k-mesh, these sums have 1.08 states per eV and atom at the Fermi level.", "The resistivity times λ is 32.7 × 10⁻¹⁶ Ω m² in the ab plane and 43.3 along c, with a harmonic mean of 35.6."]}, "run_times": {"this_property": ["r²SCAN single point with band energies, 10 runs (12 atoms, 256 k-points, spin-polarised): from 48 s (bands at 28 k-points) to 5.1 min (bands at 320 k-points) on 16 vCPUs, summing to 22 min.", "BoltzTraP2, band interpolation and Boltzmann transport, 5 runs (12 atoms): from 4 s (22 bands, 28 irreducible k-points) to 17 s (24 bands, 1,008 irreducible k-points) on 4 vCPUs (AMD EPYC), summing to 38 s.", "Together these used 5.9 vCPU-hours."]}}